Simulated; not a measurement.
{"formula": "C17H17NO", "space_group": "P2_1", "property": "refractive index and optical absorption", "method": {"name": "r²SCAN+rVV10 by independent particles, moved to HSE06's gap, without excitons, local fields, phonons or spin–orbit coupling", "program": "dft", "known_error": "In our tests on three crystals of molecules or rare-gas atoms the refractive index was 6 to 9% too high, partly because their relaxed cells are denser than the measured ones."}, "notes": ["Local fields, which are strong in a molecule or a molecular ion, would lower the index most along its bonds, and can halve the birefringence, though they hardly changed a carbonate's.", "The onsets rest on HSE06's gap, which is too narrow in such crystals, and leave out excitons, which lower a real edge and so take back much of that error, or reverse it. In our two tests, that gap lay 0.3 and 0.4 eV above the measured edge of absorption.", "The remaining notes are on the crystal's structure and ground state.", "In a crystal of molecules, the gap in r²SCAN+rVV10 was typically 35 to 45% narrower than by G₀W₀ in our tests."], "structure": {"cell": {"a": 7.26, "b": 4.755, "c": 18.765, "beta": 90.58}, "sites": [["C", "2a", -0.0091, 0, 0.1811], ["C", "2a", 0.0203, 0.1675, 0.9173], ["C", "2a", 0.0484, 0.2328, 0.3589], ["C", "2a", 0.103, 0.6377, 0.7567], ["C", "2a", 0.1019, 0.3005, 0.8585], ["C", "2a", 0.1195, 0.1026, 0.4245], ["C", "2a", 0.1552, 0.7367, 0.0632], ["C", "2a", 0.173, 0.0775, 0.1615], ["C", "2a", 0.2183, 0.2506, 0.4727], ["C", "2a", 0.2547, 0.9451, 0.1011], ["C", "2a", 0.2745, 0.2865, 0.1984], ["C", "2a", 0.2901, 0.1362, 0.538], ["C", "2a", 0.3972, 0.2831, 0.5835], ["C", "2a", 0.4332, 0.0272, 0.0801], ["C", "2a", 0.4471, 0.3626, 0.1762], ["C", "2a", 0.4736, 0.173, 0.6516], ["C", "2a", 0.4727, 0.7329, 0.8833], ["H", "2a", -0.0186, 0.8415, 0.3226], ["H", "2a", 0.0908, 0.8665, 0.7593], ["H", "2a", 0.0955, 0.0094, 0.9472], ["H", "2a", 0.0906, 0.8809, 0.4324], ["H", "2a", 0.2199, 0.6307, 0.0187], ["H", "2a", 0.2499, 0.586, 0.7593], ["H", "2a", 0.2422, 0.2475, 0.8444], ["H", "2a", 0.2143, 0.3931, 0.2437], ["H", "2a", 0.2468, 0.4709, 0.4616], ["H", "2a", 0.2534, 0.92, 0.5508], ["H", "2a", 0.3356, 0.7939, 0.8997], ["H", "2a", 0.3755, 0.6632, 0.3494], ["H", "2a", 0.4333, 0.4982, 0.5695], ["H", "2a", 0.421, -0.0372, 0.6634], ["H", "2a", 0.4396, 0.3137, 0.6958], ["H", "2a", 0.4944, 0.9236, 0.0344], ["H", "2a", 0.479, 1.0269, 0.7956], ["O", "2a", 0.0578, 0.4902, 0.3474], ["N", "2a", -0.0277, 0.0513, 0.3117]], "relaxed_in": "r²SCAN+rVV10", "starting_structure": "a measured one from the Crystallography Open Database"}, "values": {"refractive_index_at_long_wavelengths": 1.86, "electronic_permittivity": 3.46, "refractive_index_at_589_nm": 1.95, "refractive_index_at_589_nm_by_polarisation": {"along b": 1.82, "at 40° from a": 1.87, "at 41° from c": 2.14}, "birefringence_at_long_wavelengths": 0.236, "birefringence_at_589_nm": 0.319, "abbe_number": 12, "onset_of_direct_absorption_at_1_per_μm_eV": 3.7, "onset_above_band_gap_eV": 0.02, "onset_of_direct_absorption_at_10_per_μm_eV": 3.87, "direct_absorption_at_589_nm_per_μm": 0, "efficiency_of_an_ideal_solar_cell_0.5_μm_thick_by_direct_absorption_percent": 0.5}, "ground_state": {"method": "r²SCAN+rVV10", "program": "dft", "energy_above_hull_meV_per_atom": 154, "magnetic_order": "none"}, "notes_on_the_results": {"notes": ["Every transition is moved up by 0.68 eV, which makes the least direct gap 3.70 eV, as in HSE06. That is also its band gap, to within 0.02 eV.", "The transition across r²SCAN+rVV10's least direct gap, at Γ, is weak: its Kane energy 2|p|²/m is 0.29 eV, as a mean over polarisations. That is summed over the 2 transitions within about 0.03 eV of the lowest. The first transition at that point whose mean Kane energy is 1 eV or more lies 0.25 eV higher.", "Some polarisation reaches 1 per μm at 3.70 eV, and at 3.86 eV all of them do, a spread of 0.16 eV. The first polarisation lies along b and the last at 4° from a, 90° apart.", "Up to 11 eV, the mean ε₂, smoothed by 0.1 eV, has peaks of 8.5 at 4.1 eV, 6.6 at 5.0 eV, 0.69 at 6.9 eV and 2.2 at 7.6 eV.", "The remaining notes are on the crystal's structure and ground state.", "Its volume ends 7% smaller than in the measured structure from which it began. The calculation leaves out thermal and zero-point expansion."]}, "run_times": {"this_property": ["HSE06 single point with band energies (72 atoms, 12 k-points, bands at 7 k-points): 84 s on 32 vCPUs (Intel Xeon).", "r²SCAN+rVV10 single point with independent-particle optics (72 atoms, 24 k-points, 260 bands, k·p interpolation between the k-points): 2.6 min on 16 vCPUs (Intel Xeon).", "r²SCAN+rVV10 single point with independent-particle optics (72 atoms, 24 k-points, 1 k-point for the optics, 98 empty bands): 58 s on 16 vCPUs (Intel Xeon).", "Together these used 1.7 vCPU-hours."]}}